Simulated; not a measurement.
{"formula": "Ag2GaSnTe4", "space_group": "Fmm2", "property": "plasma frequency and Fermi velocity", "method": {"name": "r²SCAN+rVV10", "program": "The DFT code and BoltzTraP2 26.3.1", "known_error": "In our tests on 28 metals, its plasma frequencies missed the measured ones by 13% in the median and were mostly too high, most of all in the magnets Fe and FeSn, at 1.7 and 2.6 times the measured."}, "notes": ["BoltzTraP2 interpolated the bands from 365 irreducible k-points. The sums over the Fermi surface are at 300 K, without spin–orbit coupling. The plasma frequency is Drude's, unscreened. All electrons are taken to have one mean free path λ, which isn't calculated. Correlations that make electrons heavier are left out."], "caution": "Some of these results are doubtful; see the notes after them.", "structure": {"cell": {"a": 8.766, "b": 9.459, "c": 12.51}, "sites": [["Ag", "8b", 0.25, 0.25, 0], ["Ga", "4a", 0, 0, 0.242], ["Sn", "4a", 0, 0, 0.7579], ["Te", "8c", 0, 0.2236, 0.3656], ["Te", "8d", 0.2395, 0, 0.1133]], "relaxed_in": "r²SCAN+rVV10", "starting_structure": "a calculated one from the Alexandria database"}, "values": {"plasma_frequency_eV": 2.42, "rms_fermi_velocity_1e5_m_per_s": 5.52, "resistivity_times_mean_free_path_1e-16_ohm_m2": 49.8, "lowest_plasma_frequency_eV": 0.77, "highest_plasma_frequency_eV": 3.96, "resistivity_times_mean_free_path_along_best_axis_1e-16_ohm_m2": 19.1, "resistivity_times_mean_free_path_along_worst_axis_1e-16_ohm_m2": 325}, "ground_state": {"method": "r²SCAN+rVV10", "program": "dft", "energy_above_hull_meV_per_atom": 85, "magnetic_order": "none"}, "notes_on_the_results": {"notes": ["The plasma frequency is 3.96 eV along b, 1.10 along a and 0.77 along c, with a root mean square of 2.42. On their own k-mesh, these sums have 0.24 states per eV and atom at the Fermi level.", "The resistivity times λ is 19.1 × 10⁻¹⁶ Ω m² along b, 205 along a and 325 along c, with a harmonic mean of 49.8.", "Its free electrons move almost only along one direction. Such a metal often opens a gap by a Peierls distortion, which needs a larger cell or less symmetry than the relaxation allows."]}, "run_times": {"this_property": ["r²SCAN+rVV10 single point with band energies, 5 runs (8 atoms, 6×6×6 k-mesh): from 11 s (bands at 58 k-points) to 28 s (bands at 320 k-points) on 16 vCPUs (AMD EPYC), summing to 1.7 min.", "BoltzTraP2, band interpolation and Boltzmann transport, 3 runs (8 atoms, 3 bands): from 4 s (58 irreducible k-points) to 5 s (365 irreducible k-points) on 4 vCPUs (AMD EPYC), summing to 13 s.", "Together these used 28 vCPU-minutes."]}}